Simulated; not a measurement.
{"property": "hyperfine couplings of a paramagnetic defect, as ESR and ENDOR would see them", "host": "wurtzite GaN", "formula": "GaN", "defect": "Ge on a site of N", "symbol": "Ge_N", "charge": 1, "spin_S": "1", "method": "Every coupling is calculated by DFT, and not measured, in the plane-wave PAW program VASP 6.6.1 (a patched build), with the tensors as in Szász, Hornos, Marsman and Gali (Phys. Rev. B 88, 075202). Each is under its method's name: the screened hybrid HSE06; DD-PBE0, an unscreened hybrid with a share of 1/ε∞ = 0.184 of exact exchange (with ε∞ from r²SCAN in our DFT code); the meta-GGA r²SCAN; or the GGA PBEsol. With less exact exchange a trapped carrier tends to spread further. The cell has 156 sites, on r²SCAN's lattice from our DFT code, with the Γ point alone, a cutoff of 405 eV and the PAW files Ga_d_GW, Ge_d_GW and N. The starting structure and the spin came from an earlier search over sites, shapes and spins, in r²SCAN and HSE06 in our DFT code. HSE06 relaxed it at that spin, aiming at forces under 0.05 eV/Å. Each method was then made self-consistent at that one structure and spin, from HSE06's orbitals. To show the one k-point's error, which is probably smaller in the hybrids, PBEsol was also run on a 2×2×2 Monkhorst–Pack mesh. The contact term includes VASP's perturbative term for the core's polarisation at N, which VASP finds with a GGA's potential in every method. It leaves out the frozen core's polarisation at Ga and Ge. No zero-field splitting is given, since this method can't give one for spins on heavier atoms or on separate anions. The calculation is scalar-relativistic, with no spin–orbit coupling, and so has no g shift and no orbital term. It has no vibrations either. Nuclear spins, moments and abundances are from EasySpin's table, after Stone (IAEA INDC(NDS)-0658 and 0650).", "lab_check": "For nuclei other than transition-metal guests' own, the method passed its check against 73 measured couplings of 45 centres: HSE06's median error in a coupling's size was 7%, with 65 within 30%. DD-PBE0's was 7%, r²SCAN's 10% and PBEsol's 19%. HSE06's median error in 16 measured quadrupole couplings' sizes was 8%, and 58 of 71 centres had the point group of their source's model. Signs weren't checked, and many of the measured values were read from abstracts or from others' tables. Another 8 measured centres have no finished calculation.", "known_error": "In tests in HSE06 on a few centres, the largest coupling of the atom with the most spin changed by up to 7% in a cell twice as large (5 centres, in SiC, AlN, Si₃N₄ and HfO₂), by up to 3% with a higher cutoff and finer grids (9 centres), and by under 1% when relaxed further (10). In the first two of those tests, weaker couplings changed by up to 11% and 6%. All of those were at the Γ point. For five more centres in smaller cells of InGaZnO₄, In₂O₃ and ZnO, three of them at a mean-value point, the higher cutoff and finer grids changed none by over 4%. In narrower gaps the spin reaches further, and the errors are larger: for Se⁺ in Si, in PBEsol, 512 sites on a mesh changed the nearest Si's coupling by about 20%, and a weaker one by over a factor of two. Each PAW file was tested on a few small radicals or free ions, against all-electron X2C in PySCF in the same functional, with the coupling's operator by our own code. Each isotope below has VASP's error in a for the worst test with s-like spin, and for the worst with pure p or d spin, whose a comes from polarisation alone, where there was such a test. Those errors are percentages of the all-electron HSE06 value, and a positive one lies on the side away from zero. With p or d spin, much of r²SCAN's and PBEsol's difference from HSE06 in a is this error in the core's treatment, so b and the atoms' spins compare the functionals more fairly. The field gradients weren't tested in that way. Quadrupole couplings of B, Zn, Ga, Ge and In may be somewhat off. Searching 47 defects again, with three times the random moves, found a state that was over 0.1 eV lower at 5 of their 154 stable charges (3%), all in oxides.", "definitions": "Couplings are for H = S·A·I, with the state's whole spin S, and include the sign of the isotope's magnetic moment. The isotropic part a is the contact term. The axial part b is half of the dipolar principal value of largest size, so an axial tensor has a + 2b along its axis and a − b across it. At g = 2, 28.0 MHz splits a line by 1 mT. Vzz is the electric field gradient's principal value of largest size, and η is |Vxx − Vyy|/|Vzz|. In the methods other than HSE06, b and Vzz are from the principal values whose axes lie nearest to HSE06's. An atom's spin is the net spin, in electrons, of all the space that is nearer to it than to any other atom, so a vacancy's is shared among its neighbours. The parts by angular momentum are those within its PAW sphere, which misses much of a diffuse orbital and can take in some of a neighbour's. Places are in Å from the defect's middle. They and the axes are in the Cartesian frame of the primitive cell below. A small v is a vacancy.", "notes": ["Another state, with S = 0, was relaxed too, and in HSE06 lies 0.18 eV above this one."], "structure_in_HSE06": {"in_words": "One Ge lies on a 4-fold site of N, with 4 Ga at 2.26 to 2.35 Å.", "atoms_as_element_x_y_z_spin": ["Ge 0.00 0.00 0.00 0.82", "Ga -0.01 0.00 -2.26 0.00", "Ga 1.88 1.08 0.91 0.13", "Ga 0.00 -2.17 0.90 0.13", "Ga -1.89 1.08 0.90 0.13"]}, "spin_on_all_atoms_by_element": {"HSE06": {"Ga": 0.44, "Ge": 0.82, "N": 0.74}, "DD-PBE0": {"Ga": 0.44, "Ge": 0.8, "N": 0.76}, "r²SCAN": {"Ga": 0.41, "Ge": 0.78, "N": 0.81}, "PBEsol": {"Ga": 0.45, "Ge": 0.72, "N": 0.84}, "PBEsol on the mesh": {"Ga": 0.46, "Ge": 0.72, "N": 0.82}}, "isotopes": {"⁷³Ge": {"I": "9/2", "γ/2π_MHz/T": -1.49, "Q_barn": -0.19, "natural_abundance_percent": 7.73, "tests_on_radicals": {"with s-like spin": {"all_electron_a_in_HSE06_MHz": -209, "VASP's_error_percent": {"HSE06": -3, "r²SCAN": -4, "PBEsol": 0}}, "with pure p spin": {"all_electron_a_in_HSE06_MHz": -60.2, "VASP's_error_percent": {"HSE06": -12, "r²SCAN": -18, "PBEsol": 1}}, "VASP's_error_in_b_in_HSE06_percent": -1}}, "⁶⁹Ga": {"I": "3/2", "γ/2π_MHz/T": 10.248, "Q_barn": 0.171, "natural_abundance_percent": 60.108, "tests_on_radicals": {"with s-like spin": {"all_electron_a_in_HSE06_MHz": 1783, "VASP's_error_percent": {"HSE06": -1, "r²SCAN": -3, "PBEsol": 0}}, "with pure p spin": {"all_electron_a_in_HSE06_MHz": -310, "VASP's_error_percent": {"HSE06": 22, "r²SCAN": 31, "PBEsol": 5}}, "VASP's_error_in_b_in_HSE06_percent": -2}}, "¹⁴N": {"I": "1", "γ/2π_MHz/T": 3.078, "Q_barn": 0.02044, "natural_abundance_percent": 99.632, "tests_on_radicals": {"with s-like spin": {"all_electron_a_in_HSE06_MHz": 127, "VASP's_error_percent": {"HSE06": 2, "r²SCAN": 13, "PBEsol": 5}}, "with pure p spin": {"all_electron_a_in_HSE06_MHz": 26.2, "VASP's_error_percent": {"HSE06": 6, "r²SCAN": 67, "PBEsol": 22}}, "VASP's_error_in_b_in_HSE06_percent": 3}}}, "about_the_shells": "No symmetry was imposed on the runs. The approximate point group has those of the crystal's operations that keep the nearby atoms within 0.07 Å (0.2 Å in a flexible network, if its bonds match), and the main spins and their couplings within 15%, in HSE06 or on a mesh if one was run. Spins and tensors are averaged over it, since the supercell and its k-point often have less symmetry than the defect. Where they split like nuclei by more than that, the group found is too low. A shell is the nuclei of one element that lie about as far from the defect's middle and whose principal values match within about 5% of the largest, by symmetry or by chance. Its values are their mean, and its place, neighbours and axis are those of one of them. Only the defect's own atoms, those with the most spin and the most strongly coupled are given, and none that lies nearly as close to the defect's image in the next cell. The values are for one frozen structure, whose spin can be gathered on fewer atoms than ESR finds. A real centre that hops or tunnels between like distortions shows their average, and one on another of the host's sites may differ.", "approximate_point_group": "C3v", "shells": [{"nucleus": "⁷³Ge", "count": 1, "role": "the defect's own and the one with the most spin in HSE06", "place_Å": "0.00 0.00 0.00", "neighbours": "4 Ga at 2.26 to 2.35 Å", "spin_on_each_atom": {"HSE06": 0.819, "DD-PBE0": 0.798, "r²SCAN": 0.776, "PBEsol": 0.716, "PBEsol on the mesh": 0.721}, "spin_in_its_sphere_in_HSE06": {"s": 0.009, "p": 0.548, "d": 0.004}, "isotropic_a_MHz": {"PBEsol": 2.03, "PBEsol on the mesh": 2.41}, "axial_b_MHz": {"HSE06": 14.2, "DD-PBE0": 13.9, "r²SCAN": 13.7, "PBEsol": 12.5, "PBEsol on the mesh": 12.5}, "principal_values_in_HSE06_MHz": [42.7, 0.01, 0.01], "axis_of_b_in_HSE06": "0.00 0.00 1.00", "quadrupole_coupling_eQVzz/h_MHz": {"HSE06": 128, "DD-PBE0": 125, "r²SCAN": 119, "PBEsol": 111, "PBEsol on the mesh": 112}, "η_in_HSE06": 0.0}, {"nucleus": "⁶⁹Ga", "count": 3, "place_Å": "1.88 1.08 0.91", "from_the_nearest_atom_with_the_most_spin_Å": 2.35, "neighbours": "3 N at 1.90 to 1.92 Å and 1 Ge at 2.35 Å", "spin_on_each_atom": {"HSE06": 0.135, "DD-PBE0": 0.132, "r²SCAN": 0.125, "PBEsol": 0.124, "PBEsol on the mesh": 0.125}, "spin_in_its_sphere_in_HSE06": {"s": 0.004, "p": 0.071, "d": 0.023}, "isotropic_a_MHz": {"HSE06": 19.8, "DD-PBE0": 19.5, "r²SCAN": 11.7, "PBEsol": 34.9, "PBEsol on the mesh": 35.4}, "axial_b_MHz": {"HSE06": 27.1, "DD-PBE0": 26.7, "r²SCAN": 26.0, "PBEsol": 24.3, "PBEsol on the mesh": 24.5}, "principal_values_in_HSE06_MHz": [73.9, -7.38, -7.22], "axis_of_b_in_HSE06": "0.81 0.47 0.34", "quadrupole_coupling_eQVzz/h_MHz": {"HSE06": 39.7, "DD-PBE0": 38.7, "r²SCAN": 36.2, "PBEsol": 34.4, "PBEsol on the mesh": 35.0}, "η_in_HSE06": 0.21}, {"nucleus": "⁶⁹Ga", "count": 1, "place_Å": "-0.01 0.00 -2.26", "from_the_nearest_atom_with_the_most_spin_Å": 2.26, "neighbours": "3 N at 1.94 Å and 1 Ge at 2.26 Å", "spin_on_each_atom": {"HSE06": -0.001, "DD-PBE0": 0.0, "r²SCAN": -0.002, "PBEsol": 0.005, "PBEsol on the mesh": 0.005}, "spin_in_its_sphere_in_HSE06": {"s": -0.006, "p": -0.013, "d": 0.007}, "isotropic_a_MHz": {"HSE06": -58.3, "DD-PBE0": -55.3, "r²SCAN": -52.1, "PBEsol": -45.5, "PBEsol on the mesh": -45.6}, "axial_b_MHz": {"HSE06": -1.93, "DD-PBE0": -1.76, "r²SCAN": -2.04, "PBEsol": -1.33, "PBEsol on the mesh": -1.27}, "principal_values_in_HSE06_MHz": [-62.2, -56.4, -56.4], "axis_of_b_in_HSE06": "0.00 0.00 1.00", "quadrupole_coupling_eQVzz/h_MHz": {"r²SCAN": -2.33, "PBEsol": -2.33, "PBEsol on the mesh": -1.8}, "η_in_HSE06": 0.0}, {"nucleus": "⁶⁹Ga", "count": 6, "place_Å": "4.84 0.93 0.74", "from_the_nearest_atom_with_the_most_spin_Å": 4.98, "neighbours": "4 N at 1.92 to 1.96 Å", "spin_on_each_atom": {"HSE06": 0.007, "DD-PBE0": 0.007, "r²SCAN": 0.008, "PBEsol": 0.009, "PBEsol on the mesh": 0.009}, "spin_in_its_sphere_in_HSE06": {"s": 0.001, "p": 0.005, "d": 0.003}, "isotropic_a_MHz": {"HSE06": 8.44, "DD-PBE0": 9.24, "r²SCAN": 9.32, "PBEsol": 12.8}, "axial_b_MHz": {"HSE06": 2.08, "DD-PBE0": 2.16, "r²SCAN": 2.28, "PBEsol": 2.37, "PBEsol on the mesh": 2.38}, "principal_values_in_HSE06_MHz": [12.6, 6.63, 6.1], "axis_of_b_in_HSE06": "0.73 0.58 0.38", "quadrupole_coupling_eQVzz/h_MHz": {"HSE06": -8.96, "DD-PBE0": -8.88, "r²SCAN": -8.66, "PBEsol": -8.48, "PBEsol on the mesh": -8.51}, "η_in_HSE06": 0.79}, {"nucleus": "⁶⁹Ga", "count": 1, "place_Å": "-0.01 0.00 3.31", "from_the_nearest_atom_with_the_most_spin_Å": 3.31, "neighbours": "4 N at 1.96 Å", "spin_on_each_atom": {"HSE06": -0.003, "DD-PBE0": -0.003, "r²SCAN": -0.003, "PBEsol": 0.0, "PBEsol on the mesh": 0.0}, "spin_in_its_sphere_in_HSE06": {"s": -0.001, "p": 0.001}, "isotropic_a_MHz": {"HSE06": -11.2, "DD-PBE0": -10.9, "r²SCAN": -9.77, "PBEsol": -9.27, "PBEsol on the mesh": -8.88}, "axial_b_MHz": {"HSE06": -0.18, "DD-PBE0": -0.21, "r²SCAN": -0.18, "PBEsol": -0.3, "PBEsol on the mesh": -0.29}, "principal_values_in_HSE06_MHz": [-11.5, -11.0, -11.0], "axis_of_b_in_HSE06": "0.00 0.00 1.00", "quadrupole_coupling_eQVzz/h_MHz": {"HSE06": 1.01, "DD-PBE0": 0.9, "r²SCAN": 1.06, "PBEsol": 0.51, "PBEsol on the mesh": 0.58}, "η_in_HSE06": 0.0}, {"nucleus": "¹⁴N", "count": 6, "place_Å": "-1.62 2.80 0.09", "from_the_nearest_atom_with_the_most_spin_Å": 3.24, "neighbours": "4 Ga at 1.92 to 1.97 Å", "spin_on_each_atom": {"HSE06": 0.084, "DD-PBE0": 0.085, "r²SCAN": 0.088, "PBEsol": 0.086, "PBEsol on the mesh": 0.085}, "spin_in_its_sphere_in_HSE06": {"s": 0.005, "p": 0.058}, "isotropic_a_MHz": {"HSE06": 6.33, "DD-PBE0": 6.04, "r²SCAN": 7.35, "PBEsol": 5.32, "PBEsol on the mesh": 5.72}, "core's_part_of_a_in_HSE06_MHz": -2.15, "axial_b_MHz": {"HSE06": 2.23, "DD-PBE0": 2.24, "r²SCAN": 2.35, "PBEsol": 2.17, "PBEsol on the mesh": 2.13}, "principal_values_in_HSE06_MHz": [10.8, 4.1, 4.09], "axis_of_b_in_HSE06": "-0.48 0.88 -0.05", "quadrupole_coupling_eQVzz/h_MHz": {"HSE06": 0.38, "DD-PBE0": 0.37, "r²SCAN": 0.36, "PBEsol": 0.34, "PBEsol on the mesh": 0.34}, "η_in_HSE06": 0.49}, {"nucleus": "⁶⁹Ga", "count": 3, "place_Å": "0.00 3.67 0.75", "from_the_nearest_atom_with_the_most_spin_Å": 3.75, "neighbours": "4 N at 1.94 to 1.96 Å", "spin_on_each_atom": {"HSE06": -0.002, "DD-PBE0": -0.002, "r²SCAN": -0.002, "PBEsol": -0.001, "PBEsol on the mesh": -0.001}, "spin_in_its_sphere_in_HSE06": {"s": -0.001, "p": -0.002}, "isotropic_a_MHz": {"HSE06": -8.65, "DD-PBE0": -8.31, "r²SCAN": -9.66, "PBEsol": -8.07, "PBEsol on the mesh": -8.51}, "axial_b_MHz": {"HSE06": 0.25, "DD-PBE0": 0.25, "r²SCAN": 0.28, "PBEsol": 0.27, "PBEsol on the mesh": 0.29}, "principal_values_in_HSE06_MHz": [-9.07, -8.73, -8.14], "axis_of_b_in_HSE06": "0.00 1.00 0.03", "quadrupole_coupling_eQVzz/h_MHz": {"HSE06": -4.04, "DD-PBE0": -4.0, "r²SCAN": -3.84, "PBEsol": -3.81, "PBEsol on the mesh": -3.77}, "η_in_HSE06": 0.46}, {"nucleus": "⁶⁹Ga", "count": 6, "place_Å": "-1.60 2.74 -1.88", "from_the_nearest_atom_with_the_most_spin_Å": 3.69, "neighbours": "4 N at 1.94 to 1.97 Å", "spin_on_each_atom": {"HSE06": -0.001, "DD-PBE0": -0.001, "r²SCAN": -0.001, "PBEsol": 0.0, "PBEsol on the mesh": 0.0}, "spin_in_its_sphere_in_HSE06": {"p": -0.001}, "isotropic_a_MHz": {"HSE06": -4.2, "DD-PBE0": -4.07, "r²SCAN": -4.69, "PBEsol": -4.26, "PBEsol on the mesh": -4.42}, "axial_b_MHz": {"HSE06": 0.24, "DD-PBE0": 0.24, "r²SCAN": 0.26, "PBEsol": 0.26, "PBEsol on the mesh": 0.25}, "principal_values_in_HSE06_MHz": [-4.66, -4.24, -3.71], "quadrupole_coupling_eQVzz/h_MHz": {"HSE06": 8.16, "DD-PBE0": 8.09, "r²SCAN": 7.95, "PBEsol": 7.73, "PBEsol on the mesh": 7.76}, "η_in_HSE06": 0.17}], "agreement_between_methods": {"about": "Each is against HSE06. The overlap is 1 − Σ|s − s′|/Σ(|s| + |s′|) over all atoms, and is 1 where their spins are the same. The counts and the mean are over the shells above that have a principal value of 5 MHz or more in HSE06, and the mean is of the changes' sizes, in the principal value whose axis lies nearest to that of HSE06's largest.", "DD-PBE0": {"overlap_of_the_atoms'_spins": 0.99, "shells_with_the_same_sign_of_a": "7 of 7", "same_strongest_shell": true, "mean_change_in_the_largest_principal_value_percent": 4}, "r²SCAN": {"overlap_of_the_atoms'_spins": 0.96, "shells_with_the_same_sign_of_a": "7 of 7", "same_strongest_shell": true, "mean_change_in_the_largest_principal_value_percent": 11}, "PBEsol": {"overlap_of_the_atoms'_spins": 0.93, "shells_with_the_same_sign_of_a": "7 of 7", "same_strongest_shell": true, "mean_change_in_the_largest_principal_value_percent": 21}}, "host_crystal": {"space_group": "P6_3mc", "primitive_cell_Å": ["3.1839 0.0000 0.0000", "-1.5920 2.7574 0.0000", "0.0000 0.0000 5.1846"], "supercell_matrix": [[3, -1, 1], [-2, -3, 2], [1, -2, -2]], "nearest_image_Å": 12.6}, "run_times": ["a rough start in PBEsol or PBEsol+U, an HSE06 relaxation, and the couplings in HSE06 and then in the three other methods, and in PBEsol on a mesh, in VASP (156 atoms): 10,568 s on 32 vCPUs (AMD EPYC).", "a rough start in PBEsol or PBEsol+U and an HSE06 relaxation of the other state, in VASP (156 atoms): 13,383 s on 32 vCPUs (Intel Xeon)."]}